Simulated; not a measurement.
{"formula": "AgCdInSe3", "space_group": "Cm", "property": "a calculation that gave no result", "of": {"calculation": "a switching path"}, "method": {"name": "a switching path, for the crystal as relaxed in r²SCAN+rVV10", "program": "The DFT code for the ground state"}, "notes": ["The remaining notes are on the crystal's structure and ground state.", "r²SCAN+rVV10 puts Cu's and Ag's filled d levels too high, so such a compound's gap is typically 0.6 to 1.1 eV too narrow, and can close."], "structure": {"cell": {"a": 14.222, "b": 4.262, "c": 6.125, "beta": 115.62}, "sites": [["Ag", "2a", 0, 0, 0], ["Cd", "2a", 0.3344, 0, 0.3319], ["In", "2a", 0.6626, 0, 0.6458], ["Se", "2a", 0.1652, 0, 0.9042], ["Se", "2a", 0.4988, 0, 0.2459], ["Se", "2a", 0.831, 0, 0.5826]], "relaxed_in": "r²SCAN+rVV10", "starting_structure": "a calculated one, made by putting other elements into a structure from the Materials Project or the Crystallography Open Database and relaxing it with the learned potential PET-OMat"}, "ground_state": {"method": "r²SCAN+rVV10", "program": "dft", "energy_above_hull_meV_per_atom": 14, "magnetic_order": "none"}, "notes_on_the_results": {"notes": ["The polarisation would be the change from a reference, a non-polar structure halfway to the reversed crystal, and each one that DFT was given couldn't be relaxed, or changed too far as it relaxed. The search found only far references, which take a large shear, or a shift of over 1.2 Å for some atom or 0.56 Å as a root mean square. A real crystal may well not switch by so long a route. Of three far references that were found, DFT was given only the nearest two."]}, "run_times": {"this_calculation": ["The learned potential PET-OMat, screening of polarisation-switching paths (6 atoms, 3 paths): 16 s on 4 vCPUs (AMD EPYC).", "r²SCAN+rVV10 relaxation, 5 runs (6 atoms): from 22 s (252 k-points, 7 steps) to 53 s (576 k-points, 11 steps) on 16 vCPUs (AMD EPYC), summing to 2.9 min.", "r²SCAN+rVV10 single point (6 atoms, 576 k-points): 21 s on 16 vCPUs (AMD EPYC).", "Together these used 53 vCPU-minutes."]}}